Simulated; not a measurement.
{"formula": "TlBaUSe4", "space_group": "I4mm", "property": "effective masses", "method": {"name": "r²SCAN+rVV10 without spin–orbit coupling or phonons, as the bare bands' conductivity masses, averaged over each edge's carriers at 300 K", "program": "The DFT code and BoltzTraP2 26.3.1"}, "notes": ["A carrier's mass is the harmonic mean over directions.", "The distance to the next band is the least at one k-point, among the states within 0.1 eV of the edge.", "The moments are held in their order, which a real crystal may have lost at 300 K. Another order, even of nearly the same energy, can halve or double a heavy mass.", "Values are capped at 50 mₑ. A heavier mass is only rough, and the interpolation's noise can make it far too light.", "In reality an actinide's 5f bands are much changed by spin–orbit coupling and by correlation, which are left out, so the figures for any edge that is made of them are only a rough guide.", "The remaining notes are on the crystal's structure and ground state.", "A partly filled 5f shell has several states in r²SCAN, and a calculation can end in one that is up to 0.1 eV per atom above the lowest, with another gap and another ranking of the magnetic orders.", "The ground state's moments on uranium are the spins alone, without the orbital moments that spin–orbit coupling brings. The real moments on uranium, and their order, may be quite different, or they may vanish.", "r²SCAN puts the filled 5f levels of uranium too high and the empty ones too low, so the real gap may be much wider than r²SCAN's.", "With spin–orbit coupling a gap in r²SCAN+rVV10 is usually too narrow, so it needn't be nearer the real one than the gap without.", "r²SCAN+rVV10 can choose the wrong magnetic order, or give one to a crystal that really has none."], "caution": "Some of these results are doubtful; see the notes after them.", "structure": {"cell": {"a": 5.396, "c": 16.208}, "sites": [["Tl", "2a", 0, 0, 0], ["Ba", "2a", 0, 0, 0.2832], ["U", "2a", 0, 0, 0.6422], ["Se", "2a", 0, 0, 0.4791], ["Se", "2a", 0, 0, 0.8098], ["Se", "4b", 0, 0.5, 0.1497]], "relaxed_in": "r²SCAN+rVV10", "starting_structure": "a calculated one from the Alexandria database"}, "values": {"electron_mass_mₑ": 3.4, "electron_masses_by_direction_mₑ": {"in the ab plane": 2.3, "along c": "over 50"}, "electron_density_of_states_mass_mₑ": 7.5, "effective_density_of_conduction_states_at_300_K_per_cm3": 5.2e+20, "distance_to_the_next_conduction_band_of_its_spin_eV": 0.0, "hole_mass_mₑ": 0.79, "hole_masses_by_direction_mₑ": {"in the ab plane": 1.1, "along c": 0.51}, "hole_density_of_states_mass_mₑ": 1.3, "effective_density_of_valence_states_at_300_K_per_cm3": 3.8e+19, "distance_to_the_next_valence_band_of_its_spin_eV": 0.15}, "ground_state": {"method": "r²SCAN+rVV10", "program": "dft", "energy_above_hull_meV_per_atom": 85, "magnetic_order": "antiferromagnetic"}, "notes_on_the_results": {"notes": ["Electrons: 2.27 mₑ in the ab plane and 140 along c, with a harmonic mean of 3.38. Their density-of-states mass, with all bands and valleys, is 7.50 mₑ. At the edge's own wavevector, the next band of its spin lies 0.33 eV higher. Among the states within 0.1 eV of the edge, that vertical distance falls to zero.", "The gap of these bands, 0.89 eV, is well under HSE06's, 1.53, so their edges may be other states than the real ones, or have other shapes.", "The magnetic cell is twice as large as the crystal's primitive cell. That folds the bands, so the next band can be the same one, brought from another wavevector."], "on_the_method": {"known_error": "We have no test on magnets or on bands as narrow as its electrons', whose masses depend strongly on the functional, and whose real carriers often hop as small polarons."}}, "run_times": {"this_property": ["r²SCAN+rVV10 single point with band energies, 6 runs (14 atoms, 128 k-points, spin-polarised): from 47 s (bands at 32 k-points) to 4.1 min (bands at 320 k-points) on 16 vCPUs (Intel Xeon), summing to 13 min.", "BoltzTraP2, band interpolation and Boltzmann transport (14 atoms, 16 bands, 468 irreducible k-points): 11 s on 4 vCPUs (AMD EPYC).", "Together these used 3.4 vCPU-hours."]}}